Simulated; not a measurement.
{"formula": "La2PdAu3Sn4", "space_group": "P-4m2", "property": "Mössbauer parameters", "of": {"nucleus": "119Sn"}, "method": {"name": "r²SCAN", "program": "dft", "known_error": "In our tests its isomer shifts missed 27 measured ones by 0.12 mm/s on average, and its splittings were typically a quarter off, and too large for tin(II)."}, "notes": ["The parameters are for atoms at rest. Velocities are for the γ ray of 23.87 keV. The splitting has the sign of eQVzz, for the excited level's tabulated quadrupole moment Q of −132 mb (Stone, IAEA, INDC(NDS)-0833, 2021). A site's number counts its element's sites in the structure's order.", "The isomer shift is against CaSnO₃ or SnO₂, from the density at the nucleus by a straight line that is fitted to the measured shifts of 27 sites. How well it ranks similar crystals hasn't been tested.", "Spin–orbit coupling is left out, which can move the gradients at and beside Au and Sn. In our tests it moved some heavy elements' by next to nothing, and Bi's in Bi₂Se₃ by over half."], "values": {"sites": {"Sn1": {"isomer_shift_mm_per_s": 2.1, "quadrupole_splitting_mm_per_s": 1.02, "Vzz_1e21_V_per_m2": -12.2, "asymmetry": 0, "Vzz_axis": "along c"}, "Sn2": {"isomer_shift_mm_per_s": 2.1, "quadrupole_splitting_mm_per_s": 0.98, "Vzz_1e21_V_per_m2": -11.8, "asymmetry": 0, "Vzz_axis": "along c"}, "Sn3": {"isomer_shift_mm_per_s": 1.65, "quadrupole_splitting_mm_per_s": 0.39, "Vzz_1e21_V_per_m2": -4.37, "asymmetry": 0.64, "Vzz_axis": "at right angles to c"}}, "mean_isomer_shift_mm_per_s": 1.88}, "structure": {"cell": {"a": 4.643, "c": 11.17}, "sites": [["La", "2g", 0, 0.5, 0.2343], ["Pd", "1a", 0, 0, 0], ["Au", "1b", 0.5, 0.5, 0], ["Au", "2g", 0, 0.5, 0.6387], ["Sn", "1c", 0.5, 0.5, 0.5], ["Sn", "1d", 0, 0, 0.5], ["Sn", "2g", 0, 0.5, 0.876]], "relaxed_in": "r²SCAN", "starting_structure": "a calculated one from the Alexandria database"}, "ground_state": {"method": "r²SCAN", "program": "dft", "energy_above_hull_meV_per_atom": 20, "magnetic_order": "none"}, "notes_on_the_results": {"notes": ["By Löwdin's projections, Sn1's valence shell holds 1.54 s and 2.87 p electrons, of which the p orbital along the axis of Vzz holds 1.11 electrons, and the two across it 0.88 each on average; Sn2's valence shell holds 1.55 s and 2.86 p electrons, of which the p orbital along the axis of Vzz holds 1.10 electrons, and the two across it 0.88 each on average; Sn3's valence shell holds 1.43 s and 3.09 p electrons, of which the p orbital along the axis of Vzz holds 1.04 electrons, and the two across it 1.02 each on average. These counts move charge from anions to cations, so they compare only between sites with like neighbours, and to about 0.03 electron. In our tests such counts followed large changes of a gradient, but not always those of about 10%. In a few test crystals an s electron was worth about +3.6 mm/s of shift, and a p electron −0.4."]}, "run_times": {"this_property": ["r²SCAN single point with electric field gradients (10 atoms, 1,620 k-points): 36 s on 16 vCPUs (AMD EPYC).", "r²SCAN single point with electric field gradients (10 atoms, 768 k-points): 86 s on 4 vCPUs (AMD EPYC).", "r²SCAN single point (10 atoms, 384 k-points): 51 s on 4 vCPUs (AMD EPYC).", "Together these used 19 vCPU-minutes."]}}